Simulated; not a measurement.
{"material": "GaN with Y on 16.7% of the cation sites, as a (0001) film at -3% biaxial strain", "series": ["GaN with 8 X on cation sites, in a cell of 48 formula units, as a film at -3% strain: the element X changes", "Wurtzites with 8 Y on cation sites, in a cell of 48 formula units, as a film at -3% strain: the host changes", "GaN with n Y on cation sites, in a cell of 48 formula units, as a film at -3% strain: the number n changes", "GaN with 8 Y on cation sites, in a cell of 48 formula units, as a film: the strain changes"], "method": "Plane-wave PAW DFT in our DFT code, with static nuclei, in a neutral periodic cell of 48 formula units, Ga40Y8N48. Structures were searched with the learned potential PET-MAD, which also proposed the steps, and relaxed on r²SCAN+rVV10's forces at the k-point (¼, ¼, ¼). Values in r²SCAN, PBEsol and LDA are each relaxed again in that functional, on its own lattice, and HSE06's are single points on the r²SCAN+rVV10 structures. Energies, gaps and charges are taken on four k-points that include Γ, after a search for lower electronic states, which also tries spin in the main method, and in the others if the gap is narrow. A gap is between the last filled and the first empty level there, a defect's included. The smooth cutoff is centred at 570 eV, or 510 eV in HSE06. The film is a bulk cell with no surfaces, whose plane is held at this strain from the same composition's stress-free wurtzite phase (positive is tensile). Its height is free. The cations are in one fixed quasi-random arrangement. Coordinations are Hoppe's effective ones, with their weighted bond lengths. The layered structure is the wurtzite's own cell, relaxed with each column's mean buckling held at zero, so it needn't be a minimum. Two cells' levels are lined up by the mean electrostatic potential at their N atoms. There is no vibrational, surface or interface energy.", "known_errors": ["The checks against measurements give mean differences, for r²SCAN+rVV10 unless another method is named. Our marks were set beforehand. A value's is in brackets, and changes between compositions or stresses have to be within 50% of their size, with 80% going the right way.", "The lattice constant a, against AlScN and GaScN films: 0.8% off on 13 values (mark 1%); the changes are 31% off; 9 of 9 go the right way. This met our marks.", "The ratio c/a, against AlScN, AlBN, GaScN and ZnMgO films: 0.9% off on 20 values (mark 1.5%); the changes are 33% off; 12 of 12 go the right way. This met our marks.", "The HSE06 gap, against AlScN, AlBN, AlYN and ZnMgO films: 12% off on 13 values (mark 10%); the changes are 39% off; 7 of 8 go the right way. This missed our marks.", "The dopant's share past which rock salt is lower than wurtzite, against where it first appears in films: 33% off on 4 values (mark 25%). This missed our marks. It's 49% against 35 to 40% in AlScN, 37% against 58% in ZnMgO, and 19% against 30% in AlCrN.", "Other dopants weren't checked, nor the effects of vacancies or strain.", "VASP's r²SCAN+rVV10 differs by 1% on 7 energies (of 339 meV per formula unit on average).", "In undoped crystals, on 33 energies (of 350 meV per formula unit on average), the differences from the RPA are 3% for r²SCAN+rVV10, 5% for r²SCAN, 9% for PBEsol, 6% for LDA and 4% for HSE06.", "A doped cell's stress-free phases are searched twice, the second time harder. So a lower form may remain.", "Another quasi-random arrangement of the dopants changed 36 energies between phases by 5% on average, and 27 meV per formula unit at most."], "doubts": ["Some of these results are doubtful; see the notes after them."], "energy_over_the_wurtzite_phase_meV_per_formula_unit": {"layered hexagonal (held flat)": {"r²SCAN+rVV10": 550.8, "PBEsol": 518.2, "LDA": 547.4, "HSE06": 538.3, "methods_agree_on_the_sign": "yes among these, but there is no value in r²SCAN"}}, "lowest_of_these": {"r²SCAN+rVV10": "wurtzite", "r²SCAN": "wurtzite", "PBEsol": "wurtzite", "LDA": "wurtzite", "HSE06": "wurtzite"}, "changes": {"from": "GaN with Y on 16.7% of the cation sites, as a (0001) film at 0% biaxial strain", "the layered hexagonal (held flat) phase's energy over the wurtzite phase's, in meV per formula unit": {"r²SCAN+rVV10": 104.2, "PBEsol": 98.0, "LDA": 105.2, "HSE06": 92.9, "methods_agree_on_the_sign": "yes among these, but there is no value in r²SCAN"}, "the wurtzite phase's gap, in eV": {"r²SCAN+rVV10": 0.04, "r²SCAN": 0.06, "PBEsol": 0.03, "LDA": 0.02, "HSE06": 0.12, "methods_agree_on_the_sign": "too close to tell"}, "the wurtzite phase's last filled and first empty levels, in eV": {"HSE06": [0.02, 0.14]}}, "phases": {"wurtzite": {"search": "PET-MAD relaxed 17 starts, of which 17 kept this phase, and r²SCAN+rVV10 refined 1.", "r²SCAN+rVV10": {"a_A": 3.186, "c_A": 5.372, "c_over_a": 1.686, "mean_u": 0.3714, "least_and_most_buckling_of_a_column_A": [0.41, 0.79], "volume_per_cation_site_A3": 23.61, "by_element": {"Ga": {"coordination": 4.0, "bond_A": 1.935, "bader_charge_e": 1.65}, "Y": {"coordination": 4.0, "bond_A": 2.189, "bader_charge_e": 1.98}, "N": {"coordination": 3.7, "bond_A": 1.953, "bader_charge_e": -1.7}}, "mean_stress_in_the_plane_GPa": -10.8}, "r²SCAN": {"a_A": 3.193, "c_A": 5.382}, "PBEsol": {"a_A": 3.189, "c_A": 5.378}, "LDA": {"a_A": 3.159, "c_A": 5.332}, "gap_eV": {"r²SCAN+rVV10": 2.37, "r²SCAN": 2.39, "PBEsol": 1.92, "LDA": 2.09, "HSE06": 3.28}}, "layered hexagonal (held flat)": {"r²SCAN+rVV10": {"a_A": 3.186, "c_A": 5.775, "c_over_a": 1.813, "mean_u": 0.5, "least_and_most_buckling_of_a_column_A": [0.0, 0.0], "volume_per_cation_site_A3": 25.38, "by_element": {"Ga": {"coordination": 3.3, "bond_A": 1.864, "bader_charge_e": 1.61}, "Y": {"coordination": 4.0, "bond_A": 2.223, "bader_charge_e": 2.03}, "N": {"coordination": 2.9, "bond_A": 1.88, "bader_charge_e": -1.68}}, "mean_stress_in_the_plane_GPa": -14.1}, "PBEsol": {"a_A": 3.189, "c_A": 5.777}, "LDA": {"a_A": 3.159, "c_A": 5.712}, "gap_eV": {"r²SCAN+rVV10": 1.58, "PBEsol": 1.3, "LDA": 1.42, "HSE06": 2.41}, "last_filled_and_first_empty_levels'_shifts_from_the_wurtzite_phase_eV": {"HSE06": [0.28, -0.59]}}}, "r²SCAN+rVV10_structure_of_the_wurtzite_phase": {"cell_A": [[9.558, 0.0, 0.0], [0.0, 11.036, 0.0], [0.0, 0.0, 10.743]], "fractional_positions": {"Ga": "0.0009 0.0008 0.9977; 0.1620 0.2475 0.9967; 0.9967 0.1628 0.2452; 0.1627 0.4089 0.2452; 0.9943 0.9996 0.4977; 0.1554 0.2505 0.4949; 0.9973 0.1663 0.7477; 0.1650 0.4100 0.7526; 0.0065 0.5036 0.9944; 0.1571 0.7555 0.0038; 0.0009 0.6740 0.2470; 0.1600 0.9262 0.2460; 0.9955 0.5014 0.5069; 0.1568 0.7556 0.4971; 0.9973 0.6676 0.7479; 0.1559 0.9194 0.7528; 0.3287 0.9996 0.9980; 0.4983 0.2518 0.0054; 0.3289 0.1735 0.2427; 0.5107 0.4039 0.2464; 0.5060 0.2460 0.4902; 0.3280 0.1600 0.7516; 0.3288 0.4908 0.0150; 0.5003 0.7516 0.9993; 0.4999 0.9262 0.2528; 0.5046 0.7525 0.5095; 0.5011 0.9191 0.7506; 0.8326 0.2534 0.9904; 0.6709 0.1619 0.2549; 0.6740 0.9962 0.4981; 0.8336 0.2489 0.5060; 0.6678 0.1612 0.7396; 0.8409 0.4186 0.7513; 0.6677 0.5023 0.0006; 0.8407 0.7500 0.9934; 0.8405 0.9185 0.2529; 0.6736 0.4995 0.5126; 0.8354 0.7487 0.5076; 0.6733 0.6713 0.7509; 0.8390 0.9153 0.7455", "Y": "0.3329 0.0071 0.5002; 0.5096 0.3966 0.7595; 0.3265 0.6706 0.2353; 0.3312 0.4902 0.4884; 0.3259 0.6716 0.7636; 0.6681 0.0052 0.0015; 0.8464 0.4117 0.2549; 0.6698 0.6764 0.2577", "N": "0.9969 0.0040 0.1805; 0.1581 0.2465 0.1787; 0.9935 0.1636 0.4317; 0.1345 0.4080 0.4235; 0.9978 0.0047 0.6811; 0.1638 0.2457 0.6824; 0.9975 0.1657 0.9305; 0.1670 0.4124 0.9361; 0.0232 0.5151 0.1733; 0.1460 0.7697 0.1797; 0.9955 0.6637 0.4332; 0.1485 0.9155 0.4254; 0.0060 0.5005 0.6898; 0.1457 0.7618 0.6775; 0.0040 0.6661 0.9292; 0.1640 0.9181 0.9362; 0.3310 0.0059 0.1869; 0.5055 0.2384 0.1855; 0.3286 0.1929 0.4213; 0.5297 0.4076 0.4289; 0.3267 0.9939 0.7045; 0.4945 0.2180 0.6671; 0.3326 0.1685 0.9368; 0.4969 0.4190 0.9610; 0.3369 0.4732 0.1981; 0.5030 0.7747 0.1731; 0.3323 0.6847 0.4471; 0.5168 0.9104 0.4326; 0.3266 0.4889 0.6916; 0.5140 0.7576 0.6884; 0.3271 0.6615 0.9759; 0.4839 0.9103 0.9290; 0.6717 0.9987 0.2062; 0.8305 0.2319 0.1713; 0.6734 0.1625 0.4373; 0.8338 0.4152 0.4604; 0.6714 0.9959 0.6855; 0.8328 0.2512 0.6880; 0.6610 0.1898 0.9183; 0.8375 0.4213 0.9369; 0.6611 0.4961 0.1780; 0.8489 0.7613 0.1736; 0.6683 0.6642 0.4622; 0.8356 0.9108 0.4372; 0.6819 0.5074 0.6926; 0.8368 0.7512 0.6880; 0.6681 0.6690 0.9366; 0.8493 0.9107 0.9248"}}, "notes_on_the_results": {"doubts": ["In r²SCAN, the layered phase distorted past our own limit of 0.40 Å rms. It ended 0.45 Å rms from that lattice's sites."]}, "run_times": ["one phase's search with PET-MAD, and its r²SCAN+rVV10 relaxations in our DFT code (96 atoms): 162 s on 4 vCPUs (AMD EPYC).", "one phase's search with PET-MAD, and its r²SCAN+rVV10 relaxations in our DFT code (96 atoms): 152 s on 8 vCPUs (AMD EPYC).", "one phase's r²SCAN+rVV10 relaxations in our DFT code as a clamped film, with starts and steps from PET-MAD (96 atoms): 254 s on 8 vCPUs (Intel Xeon).", "one route's r²SCAN+rVV10 relaxations and elastic bands in our DFT code, with starts and steps from PET-MAD (96 atoms): 1,317 s on 8 vCPUs (AMD EPYC).", "r²SCAN+rVV10 single points in our DFT code, with a search for lower electronic states and Bader charges (96 atoms): 1,020 s on 8 vCPUs (Intel Xeon).", "the phases, bands and saddle relaxed again in r²SCAN, in our DFT code, with steps from PET-MAD (96 atoms): 1,582 s on 8 vCPUs (Intel Xeon).", "r²SCAN single points in our DFT code, with a search for lower electronic states (96 atoms): 726 s on 8 vCPUs (Intel Xeon).", "the phases, bands and saddle relaxed again in PBEsol, in our DFT code, with steps from PET-MAD (96 atoms): 2,221 s on 8 vCPUs (Intel Xeon).", "PBEsol single points in our DFT code, with a search for lower electronic states (96 atoms): 120 s on 8 vCPUs (AMD EPYC).", "the phases, bands and saddle relaxed again in LDA, in our DFT code, with steps from PET-MAD (96 atoms): 943 s on 8 vCPUs (AMD EPYC).", "LDA single points in our DFT code, with a search for lower electronic states (96 atoms): 76 s on 8 vCPUs (Intel Xeon).", "HSE06 single points in our DFT code, with a search for lower electronic states (96 atoms): 2,351 s on 16 vCPUs (Intel Xeon)."]}